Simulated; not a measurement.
{"formula": "Rb3Ho2SbTe6", "space_group": "C2/m", "property": "band gap", "method": {"name": "HSE06, without phonons or spin–orbit coupling", "program": "our DFT code", "known_error": "In our tests on six semiconductors with 4f electrons in the core, HSE06's gap was narrower than the measured one, mostly an edge of absorption, by 0.35 eV on average and by up to 0.6."}, "notes": ["Spin–orbit coupling, which is left out, may narrow this gap.", "In our tests on 257 tellurides, it took 0.2 eV off the gap in the median, and up to 0.6.", "HSE06's band edges were sought on its k-mesh, at points where the ground state's bands lie at or near their edges, and where its own levels pointed to a narrower gap. So a place that symmetry doesn't fix is usually taken from those bands, and is only rough.", "Real 4f levels can lie within the gap, and absorb light below it.", "The gap with spin–orbit coupling isn't calculated, since our PAW files with 4f electrons in the core are only scalar-relativistic.", "Coordinates of k are in the reciprocal axes of the conventional cell.", "The remaining notes are on the crystal's structure and ground state.", "Ho is calculated as trivalent, with its 4f electrons held in the core, so their moment and levels are left out. Its PAW file is pslibrary's, regenerated with an added f projector that was set by agreement with VASP."], "values": {"band_gap_eV": 2.46, "gap_type": "indirect", "valence_top_at": "near k = (0.22, 0, −0.11)", "conduction_bottom_at": "zone-boundary point k = (0, 1, 0)", "least_direct_gap_eV": 2.6, "least_direct_gap_at": "near k = (0, 0.44, 0)", "band_gap_with_spin_orbit_eV": null}, "structure": {"cell": {"a": 7.762, "b": 13.445, "c": 8.798, "beta": 107.1}, "sites": [["Rb", "2a", 0, 0, 0], ["Rb", "4g", 0, 0.3336, 0], ["Ho", "4h", 0, 0.1667, 0.5], ["Sb", "2d", 0, 0.5, 0.5], ["Te", "4i", 0.2328, 0, 0.6994], ["Te", "8j", 0.2333, 0.3332, 0.6995]], "relaxed_in": "r²SCAN+rVV10", "starting_structure": "a calculated one from the Alexandria database"}, "ground_state": {"method": "r²SCAN+rVV10", "program": "our DFT code", "energy_above_hull_meV_per_atom": 2, "band_gap_eV": 2.12, "magnetic_order_without_4f_moments": "none"}, "run_times": {"this_property": ["Our DFT code, HSE06 single point with band energies (12 atoms, 3×3×3 k-mesh, bands at 10 k-points): 4.9 min on 16 vCPUs (Intel Xeon)."]}}